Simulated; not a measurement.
{"property": "capture of carriers at a defect's level", "host": "monoclinic HfO₂", "formula": "HfO2", "space_group": "P2_1/c", "defect": "Si on a site of Hf next to an interstitial N", "symbol": "Si_Hf–N_i", "level": "(+1/0)", "method": "Every value is calculated by DFT, and not measured, in our plane-wave PAW DFT code. Each is under its method's name: the screened hybrid HSE06; DD-r²SCAN, which is r²SCAN with a share of 1/ε∞ = 0.22 of unscreened exact exchange; the middle-range hybrid HISS; or plain r²SCAN, whose gap is too narrow. The cell has 144 sites, on r²SCAN's lattice, with one mean-value k-point and smooth cutoffs centred on 510 eV (HSE06 and HISS) and 540 eV (DD-r²SCAN and r²SCAN). Each charge's start came from a search of many sites, shapes and spins in r²SCAN and HSE06, on an earlier build. HSE06 relaxed those starts. To find two states that a downhill path joins, one charge's structure is then given the other charge and relaxed. Each method relaxed both states at those spins, and followed each along the line through the minima, with closed shells kept unpolarised. Lower electronic states were searched for at both minima's structures, and not at the other points. The points take a looser SCF tolerance than the default, which moved a test's energy by under 0.2 meV. Where the carrier leaves its orbital on the defect, the difference of the two curves is extended as a straight line. Levels have Kumagai and Oba's correction (Phys. Rev. B 89, 195205), and count from that method's own band edges. The ions beyond the cell are added, as a second vibration that a point charge displaces, to the relaxation energies, Huang–Rhys factors, light, barriers and cross-sections. Cross-sections follow Alkauskas, Yan and Van de Walle (Phys. Rev. B 90, 075202), on each method's anharmonic curves. All take HSE06's electron–phonon coupling with the bands within 26 meV of the edge, uncorrected for the cell's charge, and a point charge's Sommerfeld factor at HSE06's harmonic mean mass. That analysis is by our own code. There is no spin–orbit coupling, dispersion term, vibrational entropy or narrowing of the gap by vibrations.", "lab_check": {"result": "This kind missed most of the marks that were set before it was compared with measurements. Only its levels passed. The figures are HSE06's, mostly for Si, Ge and GaN, and no gate oxide or silicon nitride was checked.", "levels": "Passed in HSE06 and DD-r²SCAN, and missed in the other two. 55 of 57 were found, and missed by 0.13 eV on average (10% of the gap), and by up to 0.67. DD-r²SCAN's missed by 0.13, HISS's by 0.18 and r²SCAN's by 0.28. Differences within a host missed by 0.14 eV, which is 90% of their mean size, though those over 0.2 eV had the right sign in 93% of pairs. The only three in oxides (Ga₂O₃ and ZnO) were all about 0.4 eV too shallow (34 to 71% of their depth). HSE06's gaps of GaN and AlN are 8% too narrow, and the other hybrids' 5 to 16% too wide. Oxides' gaps may be further off.", "relaxation_energies": "Missed. 20 were too large by 0.17 eV on average (53% of the measured mean), as an offset and not a factor, and the other hybrids' were larger still. In GaN about 0.07 eV of that comes from how the measured ones are defined. Changes within a host were good to 28%, and those over 0.1 eV had the right sign in 96% of pairs. Ten phonon energies were 37% too low, largely as they leave out the ions beyond the cell.", "light": "Missed. All 16 energies were too low, by 0.45 eV on average (17%; DD-r²SCAN's missed by 12% and HISS's by 11%) and by up to 1.3 in ZnO, though changes over 0.2 eV within a host all had the right sign. Ten widths in GaN were within 11% on average, but their order was unreliable.", "cross_sections": "Missed badly. 30 of 44 got a value. The 16 that release under three times their relaxation energy were off by a median factor of 10, and by up to 10⁵. The other 14 were off by a median factor of about 6,000, and by up to 10¹⁰ or more, nearly all too low, as were all 7 at attractive centres.", "barriers": "Missed. The cross-sections' own had a value for only 11, which missed by 0.02 eV on average, or as much as their size. Of the 16 classical barriers on the curves, 8 were under 0.1 eV, and the rest were 0.12 to 2.3 eV. So a high barrier or a small cross-section here doesn't show that the real capture is slow."}, "known_error": "A random sample, of 69 levels of 25 defects, was repeated in HSE06 in a cell about twice as large, at one k-point. In gaps over 2 eV the levels moved by 0.3% of the gap on average, the relaxation energies by 1.5% of their mean and the barriers by 5% of theirs. In narrower gaps those were 1.3%, 7% and 27%, the last mostly in a few cases. Cross-sections typically moved under twofold, but at worst by over 10⁵ (in Ge). By the later, fuller set of those repeats, about one in nine distances between the minima, and one in seven Huang–Rhys factors, moved by 10% or more. Searching 26 crossings in all coordinates changed their barriers by about 20% of their mean, and lowered 5 by over 0.1 eV. In a small cell, VASP's HSE06 repeated 172 sums of the two relaxation energies to 0.3% of their mean in the wider gaps, and to 0.5% in the narrower. In one more it ended in another electronic state, and was 55% higher. A barrier that rests on an extended curve is rough. Searching 61 defects again, with three times the random moves, found a lower state at 7 of their 183 stable charges (4%).", "definitions": "Q is the mass-weighted distance along the straight line from the higher charge's minimum (x = 0) to the lower's (x = 1). A charge's relaxation energy is its energy at the other's structure above its own minimum. Its phonon energy is from the cell's curvature along Q about that minimum, and its Huang–Rhys factor counts the phonons in its relaxation. A barrier on the curves is the least classical energy at which the two states meet, with the carrier at its band's edge. Tunnelling or a crossing off the line can make a real activation energy far lower, and a repulsive centre's field adds to it. Marcus's is (released − λ)²/4λ, for the mean relaxation energy λ, where the two are within twofold. A capture is inverted if it releases more than the final charge's relaxation energy. Light's energies are vertical ones, between the level and that band's edge. They're given where they lie in the gap and both charges keep the carrier on the defect, and don't show that it glows. A width is at half height, for a Gaussian. It takes one vibration along the line for all those in the cell, and so is narrower than they would give wherever soft and stiff ones both take part. A cross-section is for direct capture by many phonons alone, into one final structure, and is the coefficient over √(3kT/m), with the density-of-states mass. It leaves out capture through excited or hydrogen-like states, other vibrations, Auger capture and light, so a real one can be far larger. The carrier is taken to be in its band, though many oxides trap holes by themselves. A host's atom between the sites, with an empty site beside it, has sometimes just swung aside by about 1 Å, with its bonds whole. A small v is a vacancy.", "notes_with_values_in_HSE06_unless_they_name_another_method": ["In this host HSE06 traps a hole with no defect, about 0.11 eV from its band's edge. So a defect binds one only by as much as its level is deeper than that.", "Some of these results are doubtful; see the notes after them."], "band_gap_eV": {"HSE06": 5.72, "DD-r²SCAN": 6.58, "HISS": 6.58, "r²SCAN": 4.59}, "level_above_valence_band_eV": {"HSE06": 2.56, "DD-r²SCAN": 2.79, "HISS": 3.04, "r²SCAN": 1.68}, "distance_between_the_minima_u½Å": {"HSE06": 8.02, "DD-r²SCAN": 7.93, "HISS": 7.96, "r²SCAN": 7.91}, "longest_move_of_an_atom_Å": {"HSE06": 0.82, "DD-r²SCAN": 0.81, "HISS": 0.81, "r²SCAN": 0.82}, "part_of_each_relaxation_energy_from_ions_beyond_the_cell_eV": 0.28, "states": [{"charge": 1, "net_spin_μB": 0, "structure_in_HSE06": "One Si lies 0.64 Å from a 7-fold site of Hf, with 4 O at 1.68 to 1.90 Å and 1 N at 1.79 Å. One N lies between the sites, with 2 O at 1.38 to 1.47 Å, 1 Si at 1.79 Å and 2 Hf at 2.60 to 2.70 Å. Those two atoms are 1.79 Å apart.", "relaxation_energy_eV": {"HSE06": 2.65, "DD-r²SCAN": 2.67, "HISS": 2.92, "r²SCAN": 2.14}, "phonon_energy_meV": {"HSE06": 43, "DD-r²SCAN": 43, "HISS": 47, "r²SCAN": 39}, "Huang_Rhys_factor": {"HSE06": 58.0, "DD-r²SCAN": 59.0, "HISS": 59.0, "r²SCAN": 51.0}}, {"charge": 0, "net_spin_μB": 1, "structure_in_HSE06": "One Si lies 0.49 Å from a 7-fold site of Hf, with 4 O at 1.68 to 1.85 Å and 1 N at 1.87 Å. One N lies 0.89 Å from a 4-fold site of O, with 1 O at 1.32 Å, 1 Si at 1.87 Å and 2 Hf at 2.32 to 2.77 Å. Those two atoms are 1.87 Å apart. Of the host's other atoms, these have drawn apart: Hf–O from 2.25 to 2.96 Å.", "relaxation_is_a_rough_one_from_an_extended_curve_in": "HSE06, DD-r²SCAN, HISS and r²SCAN", "relaxation_energy_eV": {"HSE06": 4.78, "DD-r²SCAN": 4.97, "HISS": 5.47, "r²SCAN": 4.15}, "phonon_energy_meV": {"HSE06": 33, "DD-r²SCAN": 33, "HISS": 34, "r²SCAN": 31}, "Huang_Rhys_factor": {"HSE06": 140.0, "DD-r²SCAN": 150.0, "HISS": 160.0, "r²SCAN": 130.0}}], "electron_capture": {"reaction": "Si_Hf–N_i(+1) + e⁻ → Si_Hf–N_i(0)", "centre": "attractive", "energy_released_eV": {"HSE06": 3.16, "DD-r²SCAN": 3.79, "HISS": 3.54, "r²SCAN": 2.9}, "barrier_rests_on_an_extended_curve_in": "HSE06, DD-r²SCAN, HISS and r²SCAN", "Marcus's_barrier_eV": {"HSE06": 0.02, "DD-r²SCAN": 0.0, "HISS": 0.03, "r²SCAN": 0.0}, "absorbed_light_that_frees_the_carrier_eV": {"DD-r²SCAN": 6.46, "HISS": 6.46}, "doubts_on_the_cross_section": "An attractive centre often captures much faster through its hydrogen-like states.", "direct_multiphonon_cross_section_at_300_K_cm²": {"HSE06": 8.1e-17, "DD-r²SCAN": 1.4e-14, "HISS": 8.2e-18, "r²SCAN": 2.6e-15}, "its_range_among_the_hybrids_in_decades": 3.2, "in_HSE06": {"coupling_eV_per_u½Å": 0.048, "coupling_taken_at": "Si_Hf–N_i(0)", "Sommerfeld_factor_at_300_K": 10.0, "coefficient_at_300_K_cm³_per_s": 7.6e-10, "cross_section_cm²": {"150 K": 4.6e-19, "450 K": 9.7e-16}, "its_activation_energy_near_300_K_eV": 0.18}}, "hole_capture": {"reaction": "Si_Hf–N_i(0) + h⁺ → Si_Hf–N_i(+1)", "centre": "neutral", "energy_released_eV": {"HSE06": 2.56, "DD-r²SCAN": 2.79, "HISS": 3.04, "r²SCAN": 1.68}, "barrier_on_the_curves_eV": {"HSE06": 0.01, "DD-r²SCAN": 0.01, "HISS": 0.01}, "Marcus's_barrier_eV": {"HSE06": 0.09, "DD-r²SCAN": 0.07, "HISS": 0.08, "r²SCAN": 0.17}, "emitted_light_eV": {"DD-r²SCAN": 0.12, "HISS": 0.12}, "no_cross_section": "No usable electron–phonon coupling was obtained."}, "agreement_between_methods": {"the_level_lies": {"in the gap's lower half": "HSE06, DD-r²SCAN, HISS and r²SCAN"}, "the_lower_barrier_on_the_curves_is": {"the hole's": "HSE06, DD-r²SCAN, HISS and r²SCAN"}, "the_electron's_capture_is": {"not inverted": "HSE06, DD-r²SCAN, HISS and r²SCAN"}, "the_hole's_capture_is": {"not inverted": "HSE06 and r²SCAN", "inverted": "DD-r²SCAN and HISS"}, "range_of_λ_among_the_hybrids_as_percent_of_its_mean": 12}, "atoms_in_HSE06": {"orbital_that_takes_the_carrier": "By Löwdin's projections at x = 0.43 and one k-point, which can make like atoms differ, it has 46% on N1 (mostly p), 23% on O2 (mostly p) and 14% on O1 (mostly p), and 1% on the half of the atoms that is furthest from the defect.", "bonds_and_near_distances_that_change_most_Å_from_+1_to_0": ["O2–N1 1.468 → 2.379", "Hf1–O1 2.227 → 2.957", "Hf2–N1 2.701 → 3.307", "Hf3–N1 3.309 → 2.770", "Hf4–O2 2.349 → 2.062", "Hf1–N1 2.597 → 2.315"], "columns": "atom | place at x = 0, in Å from the defect's middle | move to x = 1, in Å | moments at x = 0 and 1, in μB | Bader charges likewise", "nearest_atoms": ["N1 | -0.32 0.24 -0.80 | -0.28 0.50 0.10 | 0.00 0.61 | -0.36 -0.63", "Si1 | 0.32 -0.24 0.80 | -0.08 0.08 -0.10 | 0.00 0.03 | 3.26 3.25", "O1 | -0.88 1.48 -1.03 | 0.43 0.56 0.42 | 0.00 0.19 | -0.94 -0.86", "O2 | -1.31 -0.77 -1.21 | -0.14 -0.56 -0.30 | 0.00 0.01 | -0.96 -1.34", "O3 | 0.74 -0.59 2.39 | -0.01 0.00 -0.11 | 0.00 0.00 | -1.51 -1.50", "O4 | 1.00 -1.53 -0.04 | -0.04 0.16 -0.15 | 0.00 0.01 | -1.51 -1.54", "O5 | 1.52 1.00 0.78 | -0.01 0.06 -0.01 | 0.00 0.00 | -1.51 -1.49", "O6 | -1.34 -0.97 1.34 | -0.01 0.03 -0.10 | 0.00 0.01 | -1.49 -1.51", "Hf1 | -2.00 0.61 -2.75 | 0.10 -0.23 0.17 | 0.00 0.02 | 2.76 2.75", "O7 | -1.24 1.75 1.68 | -0.06 0.01 0.09 | 0.00 0.01 | -1.37 -1.36", "Hf2 | 0.36 -2.01 -2.13 | -0.06 -0.06 -0.06 | 0.00 0.01 | 2.79 2.77", "Hf3 | -2.35 2.70 0.08 | 0.00 0.02 0.05 | 0.00 0.03 | 2.78 2.77", "Hf4 | -2.31 -2.46 0.07 | 0.04 -0.03 -0.08 | 0.00 0.00 | 2.77 2.78"]}, "curves_in_HSE06": {"columns": "x | Q in u½Å | the cell's energy in eV above its own minimum, of Si_Hf–N_i(+1) | of Si_Hf–N_i(0). Brackets mark a point that the curve leaves out, as one charge's electrons are changing their state there or before it, and a dash one that wasn't obtained.", "points": ["-0.35 | -2.81 | 2.622 | (5.700)", "-0.27 | -2.15 | 1.425 | (4.511)", "-0.19 | -1.49 | 0.624 | (3.717)", "-0.12 | -0.96 | 0.237 | (3.334)", "0.00 | 0.00 | 0.000 | (3.102)", "0.14 | 1.15 | 0.228 | (3.243)", "0.29 | 2.29 | 0.710 | 2.563", "0.43 | 3.44 | 1.237 | 1.827", "0.57 | 4.58 | 1.691 | 1.207", "0.71 | 5.73 | 1.999 | 0.629", "0.86 | 6.87 | 2.171 | 0.170", "1.00 | 8.02 | 2.366 | 0.000", "1.13 | 9.07 | 2.713 | 0.146", "1.27 | 10.16 | 3.307 | 0.595", "1.41 | 11.32 | 4.202 | 1.389", "1.57 | 12.57 | 5.446 | 2.582"]}, "host_crystal": {"primitive_cell_Å": ["5.1136 0.0000 -0.0068", "0.0000 5.1816 0.0000", "-0.8647 0.0000 5.2237"], "supercell_matrix": [[-1, 2, -1], [1, 2, 1], [2, -1, -1]], "nearest_image_Å": 12.4, "means_over_directions_in_r²SCAN": {"optical_permittivity": 4.55, "static_permittivity": 17.6, "mean_longitudinal_optical_phonon_meV": 83}, "masses_of_one_band_and_valley_in_HSE06": {"electron": {"density_of_states": 1.6, "harmonic_mean": 1.3}, "hole": {"density_of_states": 3.1, "harmonic_mean": 2.7}}}, "notes_on_the_results": {"notes_with_values_in_HSE06_unless_they_name_another_method": ["This Si_Hf–N_i(+1) lies 0.25 eV above the lowest that was found at that charge, and so is metastable. The level between the two charges' lowest states is at 2.81 eV from the valence band's edge.", "At the other charge's structure Si_Hf–N_i(+1) has a lower electronic state than the one whose values are given: by 0.46 eV in HSE06 (net spin 2 μB), 0.64 eV in DD-r²SCAN (net spin 2 μB), 0.55 eV in HISS (net spin 2 μB) and 0.43 eV in r²SCAN (net spin 2 μB).", "Si_Hf–N_i(0) is never the lowest charge (a negative U), by at least 0.15 eV: +1 and -1 are equal at 2.66 eV from the valence band's edge.", "In HSE06, DD-r²SCAN, HISS and r²SCAN an atom moves by over 0.6 Å, so one straight vibration describes the change only roughly.", "In DD-r²SCAN the carrier changes its orbital on the defect between the minima. The curves keep to one orbital, so barriers beyond that change are less sure."]}, "run_times": ["HSE06 relaxation and search for lower electronic states in our DFT code, 4 runs (145 atoms): 29 to 54 s each on one H100.", "HSE06 in our DFT code: both charges' relaxations, the points of both curves, and the searches for lower electronic states (145 atoms): 377 s on one H100.", "HSE06 relaxation of the perfect supercell, and band edges in the primitive cell, in our DFT code (144 atoms): 19 s on one H200.", "HSE06 electron–phonon couplings with the band edges in our DFT code (145 atoms): 116 s on one H100.", "DD-r²SCAN in our DFT code: both charges' relaxations, the points of both curves, and the searches for lower electronic states (145 atoms): 423 s on one H100.", "DD-r²SCAN relaxation of the perfect supercell, and band edges in the primitive cell, in our DFT code (144 atoms): 17 s on one H200.", "HISS in our DFT code: both charges' relaxations, the points of both curves, and the searches for lower electronic states (145 atoms): 433 s on one H100.", "HISS relaxation of the perfect supercell, and band edges in the primitive cell, in our DFT code (144 atoms): 49 s on one H200.", "r²SCAN in our DFT code: both charges' relaxations, the points of both curves, and the searches for lower electronic states (145 atoms): 1,649 s on 32 vCPUs (AMD EPYC 9755).", "r²SCAN relaxation of the perfect supercell, and band edges in the primitive cell, in our DFT code (144 atoms): 20 s on 32 vCPUs (AMD EPYC)."]}